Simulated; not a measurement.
{"material": "RhTe on 6H-SiC(0001)", "family": "contacts to silicon carbide", "design": {"semiconductor": "6H-SiC", "face": "(0001)", "contact": "RhTe"}, "name": "RhTe on 6H-SiC(0001)", "semiconductor": "6H-SiC", "semiconductor_face": "(0001)", "contact": "RhTe", "contact_structure": "relaxed from COD 4124647", "contact_space_group": "P6_3/mmc", "spin": "none, so any magnetic order is left out", "terminating_element": null, "segregated_element": null, "method": "Periodic cells of alternating semiconductor and contact, each with two interfaces and its own orientation of the contact, which takes the strain. The learned potential PET-MAD chose each cell's endings and arrangement. Our DFT code then relaxed all but the semiconductor's middle in r²SCAN (PAW, 480 eV). A barrier joins r²SCAN's Fermi level to the bulk's HSE06 band edges through the electrostatic potential in that middle, with spin–orbit coupling in the valence edge. It is the named face's, and the interface energy is the mean of that face's and the opposite one's. The interface energy is against the bulk semiconductor and the strained contact, whose strain energy is the learned potential's, at the chemical potentials given, which are in the middle of any range that is left free, and against the pure element for any added atoms. That with no reservoir has each cell at the potentials that favour it least, of those that the two crystals allow. A relaxation has settled once its forces are under 0.12 eV/Å and the next step promises under 0.03 eV, or once they are under 0.35 eV/Å and two steps have gained under 0.03 eV.", "check_against_measurements": {"summary": "This method failed its comparison with measurements on such contacts. Against 8 published barriers of cleanly laid or reacted contacts on bare 6H-SiC, it was 0.39 eV off (root mean square), and 0.18 eV too high on average. Seven more, on oxygen-covered 3C-SiC, were 0.71 eV too low. Over all 15, the difference between two contacts was 0.51 eV off, which is worse than the 0.41 eV of predicting none, and had the right sign in only 12 of 23 pairs that differ by 0.2 eV or more. Most compounds, and interface energies, are unchecked. The calculated gaps are 0.11 to 0.14 eV under the measured ones in Hara's thesis (Kyoto University). So these values are this method's, and aren't known to be a real contact's.", "properties": {}}, "notes": ["with one cell, the barrier is that of the arrangement found, and another search could give a different one", "on this polar face the barrier is rough, as the potential's slope in the semiconductor's middle is followed in a straight line to the face", "every interface is clean and at 0 K; the search lets the outer 3 to 4 Å of each crystal mix, which for a reactive metal can take up most or all of the contact, as that may be only 11 Å thick", "the search is short and can miss the lowest arrangement, and the barriers have no image lowering or band bending", "the k-mesh is shifted to leave out the zone's centre, so states at a band's very edge aren't sampled; a negative barrier means that the Fermi level lies in the band, and its size is rough", "VASP supplied the band edges' small steps from the k-mesh to the true extrema, and the spin–orbit shift", "the search could add or remove outer atoms, so the element that meets the contact needn't be the one that usually ends this face"], "electron_barrier_eV": 1.41, "hole_barrier_eV": 1.5, "hse06_band_gap_eV": 2.91, "interface_energy_J_per_m2": 0.95, "interface_energy_with_no_reservoir_J_per_m2": 1.59, "values_are": "means over the cells", "cells_without_a_result": 0, "barrier_standard_error_eV": 0.27, "barrier_standard_error_is": "from the 0.27 eV by which such a contact's cells usually scatter", "chemical_potentials_against_the_elements_eV": {"Si": -0.36, "C": -0.36, "Rh": -0.34, "Te": -0.34}, "cells": [{"contact_face": "(0001)", "contact_strains_percent": [1.2, 1.2], "area_angstrom2": 57.4, "formula": "C62Rh25Si70Te20", "electron_barrier_eV": 1.41, "hole_barrier_eV": 1.5, "interface_energy_J_per_m2": 0.95, "rough_electron_barrier_at_the_opposite_face_eV": 1.19, "k_mesh": [4, 4, 1], "largest_force_eV_per_angstrom": 0.07, "relaxation_settled": true, "thickest_mixed_layer_angstrom": 0.0, "contact_atoms": 45, "contact_atoms_over_3.6_angstrom_from_the_semiconductors": 32, "structure_from_the_learned_potential": {"lattice_angstrom": [[-1.538, 7.993, 0.0], [-6.153, -5.329, 0.0], [0.8, 1.444, 40.891]], "species": ["Rh", "Rh", "Rh", "Rh", "Te", "Te", "Te", "Te", "Rh", "Rh", "Rh", "Rh", "Rh", "Si", "Si", "Si", "Si", "Si", "Si", "Si", "C", "C", "C", "C", "C", "C", "C", "Si", "Si", "Si", "Si", "Si", "Si", "Si", "C", "C", "C", "C", "C", "C", "C", "Si", "Si", "Si", "Si", "Si", "Si", "Si", "C", "C", "C", "C", "C", "C", "C", "Si", "Si", "Si", "Si", "Si", "Si", "Si", "C", "C", "C", "C", "C", "C", "C", "Si", "Si", "Si", "Si", "Si", "Si", "Si", "C", "C", "C", "C", "C", "C", "C", "Si", "Si", "Si", "Si", "Si", "Si", "Si", "C", "C", "C", "C", "C", "C", "C", "Si", "Si", "Si", "Si", "Si", "Si", "Si", "C", "C", "C", "C", "C", "C", "C", "Si", "Si", "Si", "Si", "Si", "Si", "Si", "C", "C", "C", "C", "C", "C", "C", "Si", "Si", "Si", "Si", "Si", "Si", "Si", "C", "C", "C", "C", "C", "C", "Si", "Si", "Si", "Si", "Si", "Si", "Si", "Rh", "Rh", "Rh", "Rh", "Te", "Te", "Te", "Te", "Rh", "Rh", "Rh", "Rh", "Te", "Te", "Te", "Te", "Rh", "Rh", "Rh", "Rh", "Te", "Te", "Te", "Te", "Rh", "Rh", "Rh", "Rh", "Te", "Te", "Te", "Te"], "cartesian_positions_angstrom": [[-2.785, -1.043, -17.379], [-3.571, 2.904, -17.328], [-6.609, 0.277, -17.288], [-5.861, -3.725, -17.227], [-2.794, 5.148, -16.14], [-5.842, 2.486, -15.997], [-2.067, 1.126, -16.002], [-5.033, -1.474, -15.978], [-6.136, -0.117, -13.657], [-4.638, 2.716, -13.625], [-4.593, -2.696, -13.622], [-2.91, 0.137, -13.617], [-2.977, 5.367, -13.581], [-6.385, -1.983, -12.299], [-4.609, 0.875, -12.276], [-2.942, 3.504, -12.266], [-6.41, 3.426, -12.258], [-1.446, 6.429, -12.268], [-3.049, -1.737, -12.256], [-1.346, 1.04, -12.254], [-6.166, -1.792, -10.408], [-4.619, 0.887, -10.395], [-3.081, -1.772, -10.384], [-3.07, 3.546, -10.386], [-6.167, 3.548, -10.378], [-1.526, 6.229, -10.382], [-1.528, 0.892, -10.372], [-4.622, 4.434, -9.786], [-4.63, -0.896, -9.78], [-1.536, 4.443, -9.77], [-3.073, 1.772, -9.764], [-1.533, -0.885, -9.762], [-6.154, 1.781, -9.743], [-6.154, -3.552, -9.734], [-4.621, -0.89, -7.886], [-4.616, 4.439, -7.887], [-1.538, 4.443, -7.878], [-3.079, 1.774, -7.875], [-1.539, -0.888, -7.875], [-6.15, 1.775, -7.862], [-6.153, -3.551, -7.855], [-3.079, 5.328, -7.243], [-3.08, -0.002, -7.242], [-4.613, -2.664, -7.238], [-4.614, 2.666, -7.236], [-6.154, -0.002, -7.236], [-1.541, 2.666, -7.236], [-0.001, -0.001, -7.231], [-4.614, -2.664, -5.346], [-6.154, -0.002, -5.344], [-3.079, -0.001, -5.349], [-4.616, 2.666, -5.345], [-0.002, -0.001, -5.342], [-1.541, 2.665, -5.345], [-3.078, 5.328, -5.349], [-6.154, -3.552, -4.719], [-1.54, 4.441, -4.718], [-4.616, -0.889, -4.718], [-6.154, 1.776, -4.718], [-1.54, -0.889, -4.719], [-3.078, 1.776, -4.719], [-4.615, 4.441, -4.718], [-6.153, -3.553, -2.831], [-1.538, 4.441, -2.831], [-4.615, -0.888, -2.831], [-6.153, 1.776, -2.831], [-1.538, -0.888, -2.831], [-3.077, 1.776, -2.831], [-4.615, 4.441, -2.831], [-1.538, 0.888, -2.204], [-3.077, 3.553, -2.204], [-6.153, -1.776, -2.204], [-1.538, 6.217, -2.204], [-3.077, -1.776, -2.204], [-4.615, 0.888, -2.204], [-6.153, 3.553, -2.204], [-1.538, 0.888, -0.317], [-3.077, 3.553, -0.317], [-6.153, -1.776, -0.317], [-1.538, 6.217, -0.317], [-3.077, -1.776, -0.317], [-4.615, 0.888, -0.317], [-6.153, 3.553, -0.317], [-4.615, -2.664, 0.314], [-6.153, 0.0, 0.314], [-3.077, 0.0, 0.314], [-4.615, 2.664, 0.314], [0.0, 0.0, 0.314], [-1.538, 2.664, 0.314], [-3.077, 5.329, 0.314], [-4.615, -2.664, 2.206], [-6.153, 0.0, 2.206], [-3.077, 0.0, 2.206], [-4.615, 2.664, 2.206], [0.0, 0.0, 2.206], [-1.538, 2.664, 2.206], [-3.077, 5.329, 2.206], [-1.538, 0.888, 2.831], [-3.077, 3.553, 2.831], [-6.153, -1.776, 2.831], [-1.538, 6.217, 2.831], [-3.077, -1.776, 2.831], [-4.615, 0.888, 2.831], [-6.153, 3.553, 2.831], [-1.534, 0.893, 4.732], [-3.076, 3.548, 4.706], [-6.162, -1.777, 4.72], [-1.539, 6.219, 4.721], [-3.071, -1.779, 4.717], [-4.614, 0.886, 4.725], [-6.155, 3.56, 4.721], [-6.149, -3.544, 5.37], [-1.553, 4.439, 5.345], [-4.617, -0.903, 5.336], [-6.153, 1.787, 5.344], [-1.537, -0.886, 5.353], [-3.077, 1.782, 5.356], [-4.606, 4.435, 5.336], [-4.625, -0.918, 7.216], [-4.576, 4.418, 7.21], [-1.567, 4.442, 7.231], [-6.16, 1.794, 7.231], [-1.548, -0.877, 7.245], [-3.077, 1.786, 7.253], [-6.14, -3.534, 7.284], [-6.17, -0.009, 7.793], [-3.119, -0.003, 7.832], [-0.016, 0.022, 7.885], [-4.618, 2.663, 7.89], [-4.543, -2.697, 7.907], [-3.089, 5.351, 7.897], [-1.535, 2.683, 7.909], [-6.273, 0.038, 9.617], [-3.209, 0.041, 9.67], [-0.078, 0.051, 9.789], [-1.59, 2.731, 9.815], [-3.222, 5.414, 9.857], [-4.736, 2.797, 9.86], [-5.027, 4.719, 10.127], [-6.266, 1.77, 10.298], [-1.688, -0.746, 10.414], [-3.071, 1.757, 10.42], [-1.61, 4.526, 10.424], [-4.79, -0.488, 10.634], [-6.473, -3.665, 10.782], [-4.79, -2.441, 11.942], [-4.708, 1.654, 12.029], [-1.814, 0.618, 12.41], [-6.717, -0.338, 12.461], [-4.93, 3.905, 13.576], [-1.942, 6.774, 13.623], [-1.119, 2.787, 13.657], [-4.064, -0.233, 13.694], [-5.79, 1.72, 14.875], [-2.714, 4.525, 14.906], [-5.005, -2.442, 15.001], [-1.942, 0.234, 15.235], [-5.752, -4.554, 16.442], [-2.733, -1.93, 16.528], [-6.561, -0.506, 16.421], [-3.49, 2.151, 16.41], [-1.996, 0.346, 17.921], [-5.056, -2.329, 17.88], [-2.712, 4.329, 17.84], [-5.782, 1.679, 17.83], [-1.2, 2.578, 19.295], [-4.299, -0.087, 19.302], [-1.957, 6.558, 19.301], [-5.048, 3.896, 19.297], [-1.976, 0.354, 20.664], [-5.069, -2.302, 20.721], [-2.742, 4.352, 20.681], [-5.836, 1.677, 20.701], [-5.812, -4.504, 22.161], [-2.777, -1.864, 22.153], [-6.582, -0.534, 22.161], [-3.525, 2.152, 22.124]]}, "structure_relaxed_in_r2scan": {"lattice_angstrom": [[-1.538, 7.993, 0.0], [-6.153, -5.329, 0.0], [0.782, 1.375, 40.826]], "species": ["Rh", "Rh", "Rh", "Rh", "Te", "Te", "Te", "Te", "Rh", "Rh", "Rh", "Rh", "Rh", "Si", "Si", "Si", "Si", "Si", "Si", "Si", "C", "C", "C", "C", "C", "C", "C", "Si", "Si", "Si", "Si", "Si", "Si", "Si", "C", "C", "C", "C", "C", "C", "C", "Si", "Si", "Si", "Si", "Si", "Si", "Si", "C", "C", "C", "C", "C", "C", "C", "Si", "Si", "Si", "Si", "Si", "Si", "Si", "C", "C", "C", "C", "C", "C", "C", "Si", "Si", "Si", "Si", "Si", "Si", "Si", "C", "C", "C", "C", "C", "C", "C", "Si", "Si", "Si", "Si", "Si", "Si", "Si", "C", "C", "C", "C", "C", "C", "C", "Si", "Si", "Si", "Si", "Si", "Si", "Si", "C", "C", "C", "C", "C", "C", "C", "Si", "Si", "Si", "Si", "Si", "Si", "Si", "C", "C", "C", "C", "C", "C", "C", "Si", "Si", "Si", "Si", "Si", "Si", "Si", "C", "C", "C", "C", "C", "C", "Si", "Si", "Si", "Si", "Si", "Si", "Si", "Rh", "Rh", "Rh", "Rh", "Te", "Te", "Te", "Te", "Rh", "Rh", "Rh", "Rh", "Te", "Te", "Te", "Te", "Rh", "Rh", "Rh", "Rh", "Te", "Te", "Te", "Te", "Rh", "Rh", "Rh", "Rh", "Te", "Te", "Te", "Te"], "cartesian_positions_angstrom": [[-2.758, -1.046, -17.34], [-3.561, 2.911, -17.328], [-6.588, 0.247, -17.273], [-5.846, -3.74, -17.239], [-2.773, 5.145, -16.125], [-5.831, 2.478, -16.01], [-2.046, 1.141, -15.996], [-5.009, -1.477, -15.96], [-6.114, -0.12, -13.668], [-4.639, 2.691, -13.635], [-4.629, -2.702, -13.599], [-2.912, 0.136, -13.614], [-2.976, 5.379, -13.561], [-6.392, -1.973, -12.284], [-4.598, 0.872, -12.267], [-2.974, 3.523, -12.264], [-6.391, 3.41, -12.253], [-1.42, 6.413, -12.269], [-3.06, -1.732, -12.261], [-1.365, 1.054, -12.254], [-6.18, -1.792, -10.393], [-4.619, 0.885, -10.391], [-3.086, -1.773, -10.391], [-3.076, 3.546, -10.384], [-6.172, 3.544, -10.37], [-1.522, 6.232, -10.38], [-1.526, 0.895, -10.369], [-4.627, 4.436, -9.788], [-4.634, -0.898, -9.782], [-1.544, 4.446, -9.765], [-3.074, 1.772, -9.762], [-1.535, -0.885, -9.77], [-6.152, 1.779, -9.735], [-6.155, -3.552, -9.724], [-4.624, -0.891, -7.884], [-4.618, 4.44, -7.886], [-1.542, 4.444, -7.873], [-3.079, 1.774, -7.874], [-1.54, -0.888, -7.878], [-6.15, 1.774, -7.856], [-6.155, -3.552, -7.85], [-3.081, 5.329, -7.246], [-3.082, -0.003, -7.246], [-4.614, -2.664, -7.24], [-4.614, 2.667, -7.239], [-6.156, -0.003, -7.236], [-1.542, 2.666, -7.237], [-0.001, -0.003, -7.234], [-4.613, -2.664, -5.346], [-6.153, -0.003, -5.343], [-3.078, -0.0, -5.35], [-4.615, 2.667, -5.345], [-0.001, -0.002, -5.343], [-1.541, 2.665, -5.344], [-3.078, 5.329, -5.349], [-6.153, -3.552, -4.72], [-1.54, 4.441, -4.719], [-4.614, -0.889, -4.718], [-6.153, 1.775, -4.719], [-1.54, -0.889, -4.72], [-3.078, 1.777, -4.72], [-4.614, 4.442, -4.718], [-6.153, -3.553, -2.831], [-1.538, 4.441, -2.831], [-4.615, -0.888, -2.831], [-6.153, 1.776, -2.831], [-1.538, -0.888, -2.831], [-3.077, 1.776, -2.831], [-4.615, 4.441, -2.831], [-1.538, 0.888, -2.204], [-3.077, 3.553, -2.204], [-6.153, -1.776, -2.204], [-1.538, 6.217, -2.204], [-3.077, -1.776, -2.204], [-4.615, 0.888, -2.204], [-6.153, 3.553, -2.204], [-1.538, 0.888, -0.317], [-3.077, 3.553, -0.317], [-6.153, -1.776, -0.317], [-1.538, 6.217, -0.317], [-3.077, -1.776, -0.317], [-4.615, 0.888, -0.317], [-6.153, 3.553, -0.317], [-4.615, -2.664, 0.314], [-6.153, 0.0, 0.314], [-3.077, 0.0, 0.314], [-4.615, 2.664, 0.314], [0.0, 0.0, 0.314], [-1.538, 2.664, 0.314], [-3.077, 5.329, 0.314], [-4.615, -2.664, 2.206], [-6.153, 0.0, 2.206], [-3.077, 0.0, 2.206], [-4.615, 2.664, 2.206], [0.0, 0.0, 2.206], [-1.538, 2.664, 2.206], [-3.077, 5.329, 2.206], [-1.538, 0.888, 2.831], [-3.077, 3.553, 2.831], [-6.153, -1.776, 2.831], [-1.538, 6.217, 2.831], [-3.077, -1.776, 2.831], [-4.615, 0.888, 2.831], [-6.153, 3.553, 2.831], [-1.536, 0.889, 4.73], [-3.077, 3.544, 4.703], [-6.162, -1.78, 4.718], [-1.54, 6.217, 4.72], [-3.074, -1.783, 4.718], [-4.615, 0.882, 4.723], [-6.155, 3.558, 4.72], [-6.151, -3.547, 5.369], [-1.554, 4.436, 5.34], [-4.62, -0.907, 5.338], [-6.153, 1.783, 5.341], [-1.539, -0.889, 5.354], [-3.078, 1.778, 5.352], [-4.603, 4.429, 5.34], [-4.626, -0.918, 7.214], [-4.574, 4.409, 7.217], [-1.567, 4.439, 7.225], [-6.157, 1.786, 7.226], [-1.55, -0.882, 7.245], [-3.076, 1.778, 7.249], [-6.142, -3.542, 7.279], [-6.171, -0.015, 7.785], [-3.122, -0.008, 7.835], [-0.015, 0.016, 7.881], [-4.615, 2.648, 7.891], [-4.544, -2.7, 7.91], [-3.087, 5.348, 7.902], [-1.535, 2.677, 7.901], [-6.278, 0.036, 9.613], [-3.219, 0.036, 9.675], [-0.08, 0.053, 9.781], [-1.588, 2.728, 9.796], [-3.23, 5.419, 9.868], [-4.742, 2.791, 9.874], [-5.036, 4.728, 10.148], [-6.279, 1.768, 10.283], [-1.689, -0.738, 10.428], [-3.062, 1.756, 10.429], [-1.621, 4.512, 10.412], [-4.798, -0.472, 10.654], [-6.485, -3.664, 10.79], [-4.804, -2.456, 11.967], [-4.741, 1.68, 12.015], [-1.813, 0.626, 12.413], [-6.682, -0.364, 12.422], [-4.895, 3.926, 13.569], [-1.917, 6.766, 13.575], [-1.137, 2.798, 13.683], [-4.039, -0.2, 13.708], [-5.781, 1.732, 14.85], [-2.712, 4.589, 14.945], [-4.98, -2.434, 14.997], [-1.913, 0.262, 15.209], [-5.745, -4.515, 16.447], [-2.736, -1.864, 16.55], [-6.561, -0.454, 16.431], [-3.485, 2.17, 16.447], [-2.036, 0.396, 17.92], [-5.082, -2.277, 17.858], [-2.728, 4.374, 17.84], [-5.791, 1.728, 17.82], [-1.201, 2.583, 19.284], [-4.292, -0.06, 19.286], [-1.969, 6.58, 19.284], [-5.04, 3.917, 19.271], [-1.964, 0.355, 20.678], [-5.053, -2.33, 20.679], [-2.723, 4.345, 20.656], [-5.812, 1.685, 20.673], [-5.812, -4.537, 22.126], [-2.77, -1.9, 22.12], [-6.57, -0.563, 22.124], [-3.519, 2.112, 22.106]]}}], "notes_on_the_results": {"notes": ["the search could add or remove atoms at the chemical potentials given, as if from a reservoir, and the interface energy includes what that gained; had the two crystals been their only source, with pure elements left over, the same cells would give 1.59 J/m², or less if those elements reacted in turn"]}, "run_times": ["structure search with the learned potential PET-MAD (177 atoms): 1,117 s on 16 vCPUs (AMD EPYC).", "r²SCAN relaxation in our DFT code (177 atoms): 115 s on 16 vCPUs (Intel Xeon).", "r²SCAN single point in our DFT code (177 atoms): 1,180 s on 16 vCPUs (Intel Xeon)."]}